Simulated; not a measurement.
{"formula": "YbV(AsO4)2", "space_group": "C2/m", "property": "electric field gradients and quadrupole couplings", "method": {"name": "r²SCAN+U (U = 1 eV on V)", "program": "dft", "known_error": "In our tests on 74 crystals, none a known magnet or with a U, 83 quadrupole couplings lay typically 10% from the measured ones, but small ones can be far off, and in four salts with nearly degenerate d orbitals Fe's Mössbauer splittings were mostly 1.6 to 3 times too large."}, "notes": ["The gradients are for atoms at rest. Vzz is the tensor's principal value of largest size. A coupling is the size of eQVzz/h, for the isotope's tabulated quadrupole moment Q (Stone, IAEA, INDC(NDS)-0833, 2021). A site's number counts its element's sites in the structure's order.", "Spin–orbit coupling is left out, which can move the gradients at and beside Yb. In our tests it moved some heavy elements' by next to nothing, and Bi's in Bi₂Se₃ by over half.", "The gradients are those of the magnetic state, whose order, uneven filling of the orbitals or slight distortion can give a site a gradient or an asymmetry that the structure's symmetry forbids. Where it makes a site's atoms differ, the largest is given. An NQR line leaves out the hyperfine field of that order, which would split it.", "The remaining notes are on the crystal's structure and ground state.", "r²SCAN binds trivalent Yb too weakly, by about 0.6 eV for each Yb atom beyond its usual error, and divalent YbCl₂ by 0.4, in our tests against measurement. It also puts Yb's filled 4f levels too high, which narrows the gap of a compound of divalent Yb or closes it.", "r²SCAN+U can choose the wrong magnetic order, or give one to a crystal that really has none."], "caution": "Some of these results are doubtful; see the notes after them.", "values": {"sites": {"Yb": {"Vzz_1e21_V_per_m2": null}, "V": {"Vzz_1e21_V_per_m2": 5.92, "asymmetry": 0.51, "isotope": "51V", "quadrupole_coupling_size_MHz": 7.45, "highest_NQR_line_MHz": 1.55}, "As": {"Vzz_1e21_V_per_m2": -4.79, "asymmetry": 0.01, "Vzz_axis": "at 17° to its shortest bond (to O)", "isotope": "75As", "quadrupole_coupling_size_MHz": 36.0, "highest_NQR_line_MHz": 18.0}, "O1": {"Vzz_1e21_V_per_m2": 13.0, "asymmetry": 0.17, "isotope": "17O", "quadrupole_coupling_size_MHz": 8.05, "highest_NQR_line_MHz": 2.4}, "O2": {"Vzz_1e21_V_per_m2": 13.1, "asymmetry": 0.23, "isotope": "17O", "quadrupole_coupling_size_MHz": 8.1, "highest_NQR_line_MHz": 2.4}, "O3": {"Vzz_1e21_V_per_m2": 12.4, "asymmetry": 0.36, "isotope": "17O", "quadrupole_coupling_size_MHz": 7.67, "highest_NQR_line_MHz": 2.24}}}, "structure": {"cell": {"a": 8.027, "b": 5.529, "c": 6.858, "beta": 91.59}, "sites": [["Yb", "2a", 0, 0, 0], ["V", "2c", 0, 0, 0.5], ["As", "4i", 0.3622, 0, 0.7308], ["O", "4i", 0.2362, 0, 0.5313], ["O", "4i", 0.2741, 0, 0.9472], ["O", "8j", 0.0183, 0.2441, 0.2758]], "relaxed_in": "r²SCAN+U (U = 1 eV on V)", "starting_structure": "a calculated one from the Alexandria database"}, "ground_state": {"method": "r²SCAN+U", "program": "dft", "energy_above_hull_meV_per_atom": 36, "magnetic_order": "ferrimagnetic", "kind_of_order_is_decided_in_this_method": false}, "notes_on_the_results": {"notes": ["In 10²¹ V/m², Vzz comes out as +23.7 (asymmetry 0.86) at Yb. That isn't given as a value, since the f shell may be partly filled, and this calculation can't be relied on for which of its orbitals are filled.", "By Löwdin's projections, As's p orbital along the axis of Vzz holds 0.65 electrons, and the two across it 0.66 each on average. These counts move charge from anions to cations, so they compare only between sites with like neighbours, and to about 0.03 electron. In our tests an imbalance of under 0.2 electron followed the gradient poorly.", "At V, O1, O2 and O3, a coarser mesh of k-points may change the gradient by up to a quarter, or by 0.04 × 10²¹ V/m² where it is small.", "Where the asymmetry is near 1, Vzz's sign and axis say little.", "The remaining notes are on the crystal's structure and ground state.", "The magnetic order is undecided, since the lowest states are too close to rank with confidence.", "The electrons with a U may settle in several states, and this is the lowest that a search found in this cell.", "The ground state's Fermi level lies about 0.1 eV below a gap of about 1.3 eV, with 1 hole between them for every 12 atoms.", "The crystal comes out as a metal with its U, which suits insulators: a U favours moments, and an order of charges or orbitals that would open a gap can be missed."]}, "run_times": {"this_property": ["r²SCAN+U single point with electric field gradients (12 atoms, 1,280 k-points, spin-polarised): 5.0 min on 32 vCPUs (Intel Xeon).", "r²SCAN+U single point with electric field gradients (12 atoms, 576 k-points, spin-polarised): 4.1 min on 16 vCPUs (Intel Xeon).", "r²SCAN+U single point (12 atoms, 576 k-points, spin-polarised): 3.0 min on 16 vCPUs (Intel Xeon).", "Together these used 4.5 vCPU-hours."]}}